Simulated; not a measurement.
{"formula": "CrPt2Si3", "space_group": "Pmc2_1", "property": "Bader charges", "method": {"name": "r²SCAN, with Bader's analysis of the density", "program": "our DFT code", "known_error": "In our tests on over 100 crystals, our DFT code's and VASP's mean charges of an element differed by 0.01 e in the median, and by about 0.3 e at most, in perchlorates, where our DFT code's match a calculation with all the electrons."}, "notes": ["Sites are numbered by element in the order of the structure's list, and are given only where an element's atoms differ by 0.05 e or more.", "A Bader charge is not an oxidation state: in a salt it's usually smaller, and in an alloy it also counts how the atoms share the space.", "Our own script averages the atoms' charges, and gives any maximum of the density on a bond between two like atoms of a non-metal or metalloid to those atoms.", "Electrons between the atoms, as in an electride, count as an atom's unless the density has a maximum there.", "The values leave out spin–orbit coupling.", "The remaining notes are on the crystal's structure and ground state.", "r²SCAN puts the magnetic metals Cr, Fe and Co too low in energy beside many of their compounds, so one that has been made can seem unstable, most of all where that element is among its competing phases.", "r²SCAN can give a metal moments that are too large, or that the real one lacks, and can choose the wrong order."], "values": {"mean_charges_e": {"Cr": 0.53, "Pt": -1.23, "Si": 0.65}, "charges_of_unlike_sites_e": {"Pt1": -1.35, "Pt2": -1.12, "Si1": 1.03, "Si2": 0.34, "Si3": 0.57}, "mean_basin_volumes_Å3": {"Cr": 10.3, "Pt": 19.4, "Si": 11.4}}, "structure": {"cell": {"a": 3.424, "b": 8.981, "c": 5.424}, "sites": [["Cr", "2a", 0, 0.1081, 0], ["Pt", "2a", 0, 0.2015, 0.4976], ["Pt", "2b", 0.5, 0.4663, 0.5014], ["Si", "2a", 0, 0.3671, 0.1558], ["Si", "2b", 0.5, 0.0482, 0.3119], ["Si", "2b", 0.5, 0.2711, 0.8221]], "relaxed_in": "r²SCAN", "starting_structure": "a guess, made by putting other elements into another crystal's structure, and relaxing or resizing it with learned potentials"}, "ground_state": {"method": "r²SCAN", "program": "our DFT code", "energy_above_hull_meV_per_atom": 25, "magnetic_order": "antiferromagnetic"}, "run_times": {"this_property": ["Our DFT code, r²SCAN single point with Bader charges (24 atoms, 280 k-points, spin-polarised): 73 s on 16 vCPUs (AMD EPYC)."]}}